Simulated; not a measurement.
{"material": "amorphous Zr₀.₆Ta₀.₄O₂.₂ on GaP", "family": "amorphous insulators on silicon, germanium and other cubic channels", "design": {"channel": "GaP", "host": "Zr", "guest": "Ta", "share": 0.4, "nitrogen": 0}, "what": "one periodic stack of amorphous Zr₀.₆Ta₀.₄O₂.₂ and GaP(001), with two interfaces", "formula": "Ga48Ta14Zr21O89P40", "method": "A stack is periodic, with two abrupt interfaces on GaP(001), and has no native oxide, interlayer, hydrogen or fixed charge. Both of the channel's faces end in Ga. The insulator has just enough extra anions to take the electrons of the faces' cut bonds. The insulator was melted and quenched between the faces by the learned potential PET-MAD, with every mass set to 25 u, under restraints that keep the channel whole, its back bonds free of anions, the anions apart and the film unpolarised. Then r²SCAN relaxed it for up to about eight steps at one k-point, with the channel's inner planes held, and lined up the two sides by the potentials at their atoms. The insulator's edges are medians over 6 cells of the glass alone, which PET-MAD quenched and r²SCAN relaxed. They are from PBE0 with 1/ε∞ of exact exchange, in one snapshot of PET-MAD's zero-point and 300 K vibrations. The channel's edges are HSE06's at r²SCAN's lattice, with the valence edge raised as spin–orbit coupling raises r²SCAN's. The code is our DFT code, but for the channel's lattice and spin–orbit shift and the glass's ε∞, which are VASP's.", "check_against_measurements": {"summary": "This method failed its check, against internal photoemission from one group on 12 channels and photoemission from seven groups on silicon. Between channels, a change in the insulator's conduction edge over the channel's valence edge was 0.68 eV off (root mean square), where 0.5 was allowed and predicting no change gives 0.70. A change of insulator was 0.69 eV off for electrons, against 0.64, and 0.87 for holes, against 0.92. Without silica, both were about twice as far off as predicting no change. Against internal photoemission, the conduction edges of insulators other than silica lay 0.5 eV too low on silicon, on average, and 0.5 eV too high on germanium. Barriers for holes were 0.7 eV too high on average, and Al₂O₃'s and HfO₂'s on silicon 0.9 to 2.3 eV too high. Nine of the alloy channels weren't compared, SiGe among them. The channel's gap, which the barrier for electrons subtracts, is unchecked, as are the density, the permittivity and the bonds.", "properties": {}}, "caveats": ["The potential feels no long-range field, and it sets where the ions near the interface end up, and so the interface's dipole. Melting eight pairs again in r²SCAN moved their mean barriers by up to 0.7 eV, and the standard errors leave that out.", "A stack has a gap if r²SCAN gives it over 0.3 eV at its one k-point. The others are averaged in, and the mean is unsound if they are the majority.", "By our own rule, a cell is partly crystallised if its cations' strongest Bragg peak is over half a perfect crystal's. Glassy ones have 0.15 to 0.4 of it, and some lie between.", "The hybrid's gaps of these glasses can miss those of real films by about 2 eV either way. Silica's is 9.9 eV against a measured 8.9 (Afanas'ev and Stesmans, 2000)."], "this_stack": {"electron_barrier_ev": 0.651, "hole_barrier_ev": 2.599, "r2scan_gap_at_one_k_point_ev": 2.105}, "mean_of_all_stacks": {"electron_barrier_ev": 0.908, "hole_barrier_ev": 2.342, "percent_with_a_gap": 100.0}, "partly_crystallised": false, "strongest_bragg_peak_of_the_cations": 0.25, "mean_atom_of_the_channel_faces": {"bonds_to_insulator_anions": 1.938, "bonds_to_insulator_cations": 0.0, "bonds_along_the_face": 0.0, "share_with_under_four_bonds": 0.062}, "largest_force_left_ev_angstrom": 0.136, "quench_ps": 13.8, "structure_from_learned_potential": {"lattice_angstrom": [[10.9, 0.0, 0.0], [0.0, 10.9, 0.0], [0.0, 0.0, 30.199]], "sites_fractional": [["Ga", 0.0225, 0.0032, 0.4617], ["Ga", 0.2245, 0.2285, 0.4569], ["Ga", 0.986, 0.4834, 0.4479], ["Ga", 0.2769, 0.7459, 0.4548], ["Ga", 0.4751, 0.9658, 0.4585], ["Ga", 0.7787, 0.2593, 0.4403], ["Ga", 0.547, 0.5184, 0.4581], ["Ga", 0.7262, 0.7311, 0.4364], ["P", 0.131, 0.3741, 0.4077], ["P", 0.377, 0.1242, 0.4132], ["P", 0.1281, 0.8653, 0.4122], ["P", 0.3897, 0.6137, 0.4099], ["P", 0.632, 0.3787, 0.4056], ["P", 0.8932, 0.1123, 0.4054], ["P", 0.6204, 0.8873, 0.4053], ["P", 0.8817, 0.6243, 0.4034], ["Ga", 0.005, 0.2496, 0.3612], ["Ga", 0.2505, 0.9989, 0.3656], ["Ga", 0.0071, 0.7566, 0.3614], ["Ga", 0.2558, 0.5018, 0.3629], ["Ga", 0.4981, 0.2489, 0.3641], ["Ga", 0.7544, 0.0055, 0.3609], ["Ga", 0.4986, 0.7488, 0.3618], ["Ga", 0.7504, 0.4999, 0.3589], ["P", 0.125, 0.125, 0.3158], ["P", 0.375, 0.375, 0.3158], ["P", 0.125, 0.625, 0.3158], ["P", 0.375, 0.875, 0.3158], ["P", 0.625, 0.125, 0.3158], ["P", 0.875, 0.375, 0.3158], ["P", 0.625, 0.625, 0.3158], ["P", 0.875, 0.875, 0.3158], ["Ga", 0.0, 0.0, 0.2707], ["Ga", 0.25, 0.25, 0.2707], ["Ga", 0.0, 0.5, 0.2707], ["Ga", 0.25, 0.75, 0.2707], ["Ga", 0.5, 0.0, 0.2707], ["Ga", 0.75, 0.25, 0.2707], ["Ga", 0.5, 0.5, 0.2707], ["Ga", 0.75, 0.75, 0.2707], ["P", 0.125, 0.375, 0.2256], ["P", 0.375, 0.125, 0.2256], ["P", 0.125, 0.875, 0.2256], ["P", 0.375, 0.625, 0.2256], ["P", 0.625, 0.375, 0.2256], ["P", 0.875, 0.125, 0.2256], ["P", 0.625, 0.875, 0.2256], ["P", 0.875, 0.625, 0.2256], ["Ga", 0.0, 0.25, 0.1805], ["Ga", 0.25, 0.0, 0.1805], ["Ga", 0.0, 0.75, 0.1805], ["Ga", 0.25, 0.5, 0.1805], ["Ga", 0.5, 0.25, 0.1805], ["Ga", 0.75, 0.0, 0.1805], ["Ga", 0.5, 0.75, 0.1805], ["Ga", 0.75, 0.5, 0.1805], ["P", 0.125, 0.125, 0.1354], ["P", 0.375, 0.375, 0.1354], ["P", 0.125, 0.625, 0.1354], ["P", 0.375, 0.875, 0.1354], ["P", 0.625, 0.125, 0.1354], ["P", 0.875, 0.375, 0.1354], ["P", 0.625, 0.625, 0.1354], ["P", 0.875, 0.875, 0.1354], ["Ga", 0.0104, 0.9919, 0.0893], ["Ga", 0.2544, 0.2441, 0.0879], ["Ga", 0.005, 0.4959, 0.09], ["Ga", 0.2521, 0.7524, 0.0901], ["Ga", 0.501, 0.9956, 0.0887], ["Ga", 0.7575, 0.2433, 0.0927], ["Ga", 0.5061, 0.4953, 0.0918], ["Ga", 0.7555, 0.7419, 0.0878], ["P", 0.1272, 0.3695, 0.0436], ["P", 0.3844, 0.1217, 0.0393], ["P", 0.1404, 0.8752, 0.0396], ["P", 0.3821, 0.6231, 0.0487], ["P", 0.6337, 0.3688, 0.0497], ["P", 0.8853, 0.1212, 0.0489], ["P", 0.6194, 0.8588, 0.0439], ["P", 0.8873, 0.615, 0.0407], ["Ga", 0.986, 0.2565, 0.9993], ["Ga", 0.2848, 0.9839, 0.9896], ["Ga", 0.0415, 0.7183, 0.9992], ["Ga", 0.2611, 0.4988, 0.0053], ["Ga", 0.5423, 0.2285, 0.001], ["Ga", 0.7504, 0.9959, 0.0105], ["Ga", 0.4833, 0.743, 0.996], ["Ga", 0.7718, 0.4653, 0.0015], ["O", 0.7673, 0.6238, 0.6828], ["O", 0.0187, 0.5363, 0.5054], ["Zr", 0.1616, 0.1112, 0.6279], ["O", 0.8715, 0.398, 0.6238], ["O", 0.8916, 0.0204, 0.6354], ["O", 0.8835, 0.3611, 0.4741], ["Zr", 0.1349, 0.1051, 0.763], ["O", 0.1638, 0.6061, 0.9735], ["O", 0.7884, 0.5184, 0.5575], ["O", 0.4929, 0.3752, 0.6833], ["Zr", 0.7837, 0.9859, 0.7861], ["O", 0.2088, 0.429, 0.6885], ["O", 0.8399, 0.3712, 0.7984], ["O", 0.1039, 0.0281, 0.6984], ["Zr", 0.9188, 0.3788, 0.5412], ["Zr", 0.8835, 0.2828, 0.7427], ["Ta", 0.2669, 0.7434, 0.7376], ["Ta", 0.3357, 0.2643, 0.563], ["O", 0.2274, 0.3097, 0.6145], ["O", 0.4271, 0.4099, 0.5922], ["O", 0.4321, 0.6075, 0.6822], ["O", 0.001, 0.4986, 0.9044], ["O", 0.0615, 0.9628, 0.8963], ["O", 0.3864, 0.8568, 0.9669], ["O", 0.9788, 0.8176, 0.6812], ["O", 0.5758, 0.9661, 0.8014], ["Ta", 0.8797, 0.7268, 0.8299], ["O", 0.0744, 0.2022, 0.9538], ["Zr", 0.3501, 0.475, 0.6487], ["O", 0.5531, 0.9876, 0.5129], ["O", 0.1428, 0.0657, 0.8266], ["O", 0.0164, 0.7559, 0.9407], ["O", 0.3555, 0.8715, 0.4786], ["O", 0.2766, 0.836, 0.679], ["Zr", 0.142, 0.1398, 0.8992], ["O", 0.9824, 0.6011, 0.6402], ["O", 0.9746, 0.2197, 0.57], ["O", 0.4873, 0.6735, 0.9349], ["O", 0.4296, 0.8294, 0.7473], ["O", 0.0546, 0.741, 0.5705], ["O", 0.5444, 0.445, 0.5121], ["Zr", 0.8406, 0.2016, 0.6154], ["O", 0.1105, 0.1312, 0.4808], ["Zr", 0.4789, 0.0711, 0.8454], ["Ta", 0.6214, 0.2478, 0.6875], ["Ta", 0.524, 0.4834, 0.9327], ["O", 0.0318, 0.2715, 0.8641], ["O", 0.2854, 0.6012, 0.7699], ["O", 0.0984, 0.9332, 0.6106], ["O", 0.8311, 0.5746, 0.8468], ["O", 0.811, 0.8106, 0.8854], ["Zr", 0.599, 0.5408, 0.6998], ["O", 0.2794, 0.313, 0.5086], ["O", 0.6415, 0.6478, 0.4751], ["O", 0.0722, 0.4501, 0.576], ["Zr", 0.1361, 0.6159, 0.9053], ["O", 0.0476, 0.7227, 0.8537], ["O", 0.5167, 0.4409, 0.8705], ["O", 0.2415, 0.6501, 0.506], ["O", 0.9733, 0.4508, 0.7149], ["Ta", 0.6453, 0.1151, 0.5333], ["O", 0.7375, 0.1712, 0.7827], ["O", 0.8524, 0.0665, 0.921], ["O", 0.6399, 0.5301, 0.6248], ["O", 0.7691, 0.0422, 0.5693], ["Zr", 0.924, 0.9053, 0.5739], ["O", 0.1365, 0.658, 0.705], ["Ta", 0.4185, 0.8248, 0.8998], ["Zr", 0.1542, 0.8825, 0.8429], ["O", 0.9272, 0.9147, 0.8164], ["O", 0.2512, 0.7683, 0.8913], ["O", 0.7881, 0.9247, 0.7242], ["O", 0.669, 0.5324, 0.9596], ["O", 0.7836, 0.3424, 0.88], ["O", 0.5819, 0.6309, 0.7589], ["O", 0.2665, 0.4856, 0.8793], ["Zr", 0.1337, 0.761, 0.6404], ["O", 0.4933, 0.2541, 0.8169], ["O", 0.7964, 0.1909, 0.6887], ["O", 0.3435, 0.9346, 0.8489], ["O", 0.2669, 0.1122, 0.5707], ["O", 0.7501, 0.2815, 0.554], ["O", 0.3869, 0.4504, 0.9673], ["Zr", 0.7431, 0.2084, 0.9265], ["O", 0.2843, 0.3644, 0.7927], ["O", 0.3169, 0.216, 0.8741], ["O", 0.5099, 0.2174, 0.5548], ["O", 0.8208, 0.7549, 0.5955], ["Ta", 0.9106, 0.8974, 0.9229], ["O", 0.2651, 0.0468, 0.9357], ["Zr", 0.3917, 0.0007, 0.7057], ["O", 0.7249, 0.7955, 0.8007], ["Ta", 0.8086, 0.5907, 0.6149], ["O", 0.6588, 0.1139, 0.9802], ["O", 0.5492, 0.0985, 0.7036], ["O", 0.6922, 0.1617, 0.4783], ["Ta", 0.3567, 0.3653, 0.8478], ["O", 0.0221, 0.2269, 0.6553], ["O", 0.6958, 0.3794, 0.7239], ["Ta", 0.931, 0.9823, 0.6942], ["Zr", 0.6108, 0.4071, 0.5687], ["O", 0.0569, 0.4854, 0.8107], ["O", 0.8502, 0.8869, 0.981], ["O", 0.8441, 0.3285, 0.974], ["Ta", 0.5542, 0.7763, 0.7921], ["O", 0.5228, 0.9598, 0.8985], ["O", 0.9373, 0.0871, 0.7511], ["O", 0.1789, 0.8472, 0.7744], ["O", 0.317, 0.0814, 0.7546], ["Ta", 0.1339, 0.604, 0.5492], ["Zr", 0.158, 0.4564, 0.7571], ["Zr", 0.9372, 0.6379, 0.71], ["O", 0.0767, 0.2758, 0.7559], ["Ta", 0.9461, 0.4149, 0.8531], ["O", 0.2293, 0.6092, 0.6099], ["Zr", 0.0599, 0.4035, 0.6432], ["Zr", 0.675, 0.2953, 0.8267], ["O", 0.4923, 0.7359, 0.8471], ["O", 0.6458, 0.1529, 0.8696], ["O", 0.647, 0.2528, 0.6271], ["O", 0.9517, 0.9311, 0.512], ["O", 0.5712, 0.3092, 0.946], ["O", 0.3184, 0.0933, 0.6581], ["O", 0.9311, 0.6897, 0.7705]]}, "structure_after_r2scan": {"lattice_angstrom": [[10.9, 0.0, 0.0], [0.0, 10.9, 0.0], [0.0, 0.0, 30.199]], "sites_fractional": [["Ga", 0.0102, 0.0078, 0.4605], ["Ga", 0.216, 0.2316, 0.4556], ["Ga", 0.9768, 0.4864, 0.4472], ["Ga", 0.266, 0.7488, 0.454], ["Ga", 0.4673, 0.9684, 0.4566], ["Ga", 0.7707, 0.2628, 0.4398], ["Ga", 0.5358, 0.5218, 0.4564], ["Ga", 0.722, 0.7323, 0.4367], ["P", 0.1241, 0.377, 0.4073], ["P", 0.3716, 0.1273, 0.4129], ["P", 0.1207, 0.8679, 0.4121], ["P", 0.3815, 0.6161, 0.4095], ["P", 0.6255, 0.3817, 0.4047], ["P", 0.8856, 0.1153, 0.4053], ["P", 0.6169, 0.8883, 0.4053], ["P", 0.8764, 0.6269, 0.4024], ["Ga", 0.0023, 0.2489, 0.361], ["Ga", 0.2477, 0.9987, 0.3655], ["Ga", 0.0055, 0.7559, 0.3609], ["Ga", 0.2528, 0.5006, 0.3623], ["Ga", 0.4963, 0.248, 0.3635], ["Ga", 0.7516, 0.0034, 0.3605], ["Ga", 0.4967, 0.7478, 0.3619], ["Ga", 0.7482, 0.4994, 0.3586], ["P", 0.125, 0.125, 0.3158], ["P", 0.375, 0.375, 0.3158], ["P", 0.125, 0.625, 0.3158], ["P", 0.375, 0.875, 0.3158], ["P", 0.625, 0.125, 0.3158], ["P", 0.875, 0.375, 0.3158], ["P", 0.625, 0.625, 0.3158], ["P", 0.875, 0.875, 0.3158], ["Ga", 0.0, 0.0, 0.2707], ["Ga", 0.25, 0.25, 0.2707], ["Ga", 0.0, 0.5, 0.2707], ["Ga", 0.25, 0.75, 0.2707], ["Ga", 0.5, 0.0, 0.2707], ["Ga", 0.75, 0.25, 0.2707], ["Ga", 0.5, 0.5, 0.2707], ["Ga", 0.75, 0.75, 0.2707], ["P", 0.125, 0.375, 0.2256], ["P", 0.375, 0.125, 0.2256], ["P", 0.125, 0.875, 0.2256], ["P", 0.375, 0.625, 0.2256], ["P", 0.625, 0.375, 0.2256], ["P", 0.875, 0.125, 0.2256], ["P", 0.625, 0.875, 0.2256], ["P", 0.875, 0.625, 0.2256], ["Ga", 0.0, 0.25, 0.1805], ["Ga", 0.25, 0.0, 0.1805], ["Ga", 0.0, 0.75, 0.1805], ["Ga", 0.25, 0.5, 0.1805], ["Ga", 0.5, 0.25, 0.1805], ["Ga", 0.75, 0.0, 0.1805], ["Ga", 0.5, 0.75, 0.1805], ["Ga", 0.75, 0.5, 0.1805], ["P", 0.125, 0.125, 0.1354], ["P", 0.375, 0.375, 0.1354], ["P", 0.125, 0.625, 0.1354], ["P", 0.375, 0.875, 0.1354], ["P", 0.625, 0.125, 0.1354], ["P", 0.875, 0.375, 0.1354], ["P", 0.625, 0.625, 0.1354], ["P", 0.875, 0.875, 0.1354], ["Ga", 0.0056, 0.9962, 0.0892], ["Ga", 0.2499, 0.2479, 0.088], ["Ga", 0.0007, 0.4997, 0.0897], ["Ga", 0.2486, 0.7559, 0.0898], ["Ga", 0.4965, 0.9991, 0.0887], ["Ga", 0.7525, 0.2483, 0.0929], ["Ga", 0.5008, 0.5002, 0.0917], ["Ga", 0.7508, 0.7458, 0.0877], ["P", 0.1203, 0.3726, 0.043], ["P", 0.3777, 0.1262, 0.0393], ["P", 0.1336, 0.8796, 0.0393], ["P", 0.3766, 0.6272, 0.0473], ["P", 0.6273, 0.3732, 0.0498], ["P", 0.8784, 0.1267, 0.0487], ["P", 0.6118, 0.862, 0.0432], ["P", 0.8798, 0.6191, 0.0404], ["Ga", 0.9729, 0.2647, 0.9988], ["Ga", 0.2732, 0.9927, 0.9892], ["Ga", 0.0299, 0.7263, 0.9987], ["Ga", 0.2491, 0.5066, 0.0045], ["Ga", 0.5325, 0.2362, 0.0011], ["Ga", 0.7389, 0.0052, 0.011], ["Ga", 0.4749, 0.7491, 0.9939], ["Ga", 0.7595, 0.4733, 0.0007], ["O", 0.7421, 0.6408, 0.6807], ["O", 0.9971, 0.5473, 0.5044], ["Zr", 0.1325, 0.1268, 0.6265], ["O", 0.8457, 0.4136, 0.6229], ["O", 0.8624, 0.0358, 0.635], ["O", 0.8739, 0.3647, 0.4736], ["Zr", 0.1058, 0.1162, 0.7629], ["O", 0.1494, 0.6126, 0.9727], ["O", 0.7645, 0.5308, 0.5565], ["O", 0.4673, 0.3931, 0.6825], ["Zr", 0.7595, 0.002, 0.787], ["O", 0.1838, 0.4468, 0.6877], ["O", 0.8181, 0.3845, 0.798], ["O", 0.0722, 0.042, 0.6974], ["Zr", 0.8954, 0.3921, 0.5407], ["Zr", 0.8586, 0.2991, 0.7419], ["Ta", 0.2396, 0.7593, 0.736], ["Ta", 0.3126, 0.276, 0.5624], ["O", 0.2021, 0.3241, 0.6142], ["O", 0.4023, 0.4236, 0.591], ["O", 0.4082, 0.6246, 0.6795], ["O", 0.9835, 0.5099, 0.9035], ["O", 0.0464, 0.9731, 0.8964], ["O", 0.3733, 0.8638, 0.9663], ["O", 0.9477, 0.8327, 0.6796], ["O", 0.5489, 0.9833, 0.7996], ["Ta", 0.8557, 0.7397, 0.8307], ["O", 0.0574, 0.2115, 0.9521], ["Zr", 0.3244, 0.491, 0.6471], ["O", 0.5394, 0.9966, 0.5114], ["O", 0.1218, 0.0768, 0.8263], ["O", 0.0026, 0.7653, 0.9403], ["O", 0.3522, 0.8698, 0.4771], ["O", 0.2481, 0.849, 0.6774], ["Zr", 0.1267, 0.1496, 0.8985], ["O", 0.9561, 0.6165, 0.6394], ["O", 0.9505, 0.232, 0.5704], ["O", 0.4733, 0.6835, 0.9321], ["O", 0.4015, 0.8459, 0.7462], ["O", 0.0311, 0.7545, 0.5691], ["O", 0.5235, 0.4521, 0.511], ["Zr", 0.8145, 0.2169, 0.6156], ["O", 0.1055, 0.1305, 0.4791], ["Zr", 0.456, 0.087, 0.8459], ["Ta", 0.5952, 0.2655, 0.6874], ["Ta", 0.5099, 0.4931, 0.9319], ["O", 0.0163, 0.2843, 0.8628], ["O", 0.2609, 0.6152, 0.7668], ["O", 0.0678, 0.9485, 0.6092], ["O", 0.8107, 0.586, 0.8468], ["O", 0.7914, 0.819, 0.8869], ["Zr", 0.5743, 0.5594, 0.6982], ["O", 0.2615, 0.3223, 0.5074], ["O", 0.635, 0.6465, 0.4737], ["O", 0.0457, 0.464, 0.5757], ["Zr", 0.1191, 0.6268, 0.905], ["O", 0.0257, 0.7347, 0.8529], ["O", 0.5014, 0.4494, 0.8693], ["O", 0.2205, 0.6589, 0.5053], ["O", 0.9482, 0.4658, 0.7137], ["Ta", 0.6244, 0.1282, 0.532], ["O", 0.7119, 0.1873, 0.7818], ["O", 0.8345, 0.0756, 0.9181], ["O", 0.6138, 0.5467, 0.623], ["O", 0.747, 0.0552, 0.568], ["Zr", 0.8978, 0.9196, 0.5719], ["O", 0.106, 0.6767, 0.7041], ["Ta", 0.3987, 0.8373, 0.8995], ["Zr", 0.1336, 0.8933, 0.8423], ["O", 0.9043, 0.9286, 0.817], ["O", 0.2322, 0.7783, 0.8898], ["O", 0.7597, 0.9392, 0.7252], ["O", 0.6515, 0.5442, 0.9611], ["O", 0.7683, 0.3523, 0.8795], ["O", 0.559, 0.6538, 0.7563], ["O", 0.2486, 0.4964, 0.8777], ["Zr", 0.1044, 0.7761, 0.6391], ["O", 0.4723, 0.2664, 0.8151], ["O", 0.7697, 0.2058, 0.6886], ["O", 0.322, 0.9487, 0.8488], ["O", 0.239, 0.126, 0.5702], ["O", 0.7262, 0.2943, 0.5538], ["O", 0.3702, 0.4607, 0.9642], ["Zr", 0.7283, 0.218, 0.9262], ["O", 0.2645, 0.3784, 0.7916], ["O", 0.3003, 0.2259, 0.8725], ["O", 0.4856, 0.2266, 0.5542], ["O", 0.7942, 0.7687, 0.5932], ["Ta", 0.8951, 0.9073, 0.9225], ["O", 0.2525, 0.0557, 0.935], ["Zr", 0.3665, 0.0156, 0.7044], ["O", 0.6992, 0.8127, 0.8034], ["Ta", 0.7834, 0.6059, 0.6136], ["O", 0.6475, 0.1214, 0.9796], ["O", 0.5205, 0.1173, 0.7026], ["O", 0.6763, 0.1733, 0.4775], ["Ta", 0.3391, 0.3767, 0.8464], ["O", 0.9943, 0.2438, 0.6552], ["O", 0.6718, 0.3986, 0.7226], ["Ta", 0.9008, 0.9968, 0.6935], ["Zr", 0.5865, 0.4202, 0.5682], ["O", 0.0345, 0.4992, 0.8093], ["O", 0.8412, 0.9003, 0.9808], ["O", 0.8309, 0.3361, 0.9729], ["Ta", 0.5292, 0.7956, 0.7914], ["O", 0.5039, 0.9712, 0.8973], ["O", 0.9098, 0.101, 0.7513], ["O", 0.1522, 0.8623, 0.7734], ["O", 0.2862, 0.0966, 0.7519], ["Ta", 0.1109, 0.6168, 0.5483], ["Zr", 0.1358, 0.4677, 0.7564], ["Zr", 0.9101, 0.6536, 0.7098], ["O", 0.0518, 0.2886, 0.7551], ["Ta", 0.9276, 0.426, 0.8527], ["O", 0.2027, 0.6228, 0.6095], ["Zr", 0.0343, 0.4193, 0.6431], ["Zr", 0.6533, 0.3108, 0.8269], ["O", 0.4671, 0.7483, 0.8453], ["O", 0.624, 0.1675, 0.8692], ["O", 0.6214, 0.2687, 0.6269], ["O", 0.9303, 0.941, 0.5101], ["O", 0.5579, 0.3192, 0.9459], ["O", 0.288, 0.1039, 0.6568], ["O", 0.8998, 0.7044, 0.7701]]}, "definitions": "The barrier for holes is the channel's valence edge less the insulator's, and that for electrons is the insulator's conduction edge less the channel's. By our own rule, the glass's valence edge passes over one filled level for every 20 anions, which in oxides usually puts it 0.2 to 0.7 eV under the highest, and with nitrogen can put it further. Its conduction edge passes over up to as many empty levels that are spread over fewer than ten atoms.", "run_times": ["r²SCAN and HSE06 on the channel's crystal in our DFT code (8 atoms): 15 s on 16 vCPUs (AMD EPYC).", "melt, quench and vibrations of the glass with PET-MAD, 6 runs (96 atoms): 2,016 to 2,925 s each on 4 vCPUs (AMD EPYC).", "r²SCAN relaxation of the glass in our DFT code, 6 runs (96 atoms): 234 to 653 s each on 16 vCPUs (AMD EPYC, Intel Xeon).", "levels of the glass in our DFT code, once with HSE06 and twice with dielectric-dependent PBE0, 6 runs (96 atoms): 194 to 673 s each on 16 vCPUs (AMD EPYC, Intel Xeon).", "melt and quench of the insulator on the channel with PET-MAD, 10 runs (212 atoms): 837 to 1,239 s each on 16 vCPUs (AMD EPYC).", "r²SCAN relaxation of the stack in our DFT code, 10 runs (212 atoms): 173 to 340 s each on 16 vCPUs (AMD EPYC, Intel Xeon)."]}